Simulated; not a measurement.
{"formula": "Hf2TiS6", "space_group": "C2/m", "property": "doping limits", "method": {"name": "r²SCAN+rVV10 supercells of the charged native defects, at one k-point, corrected for their size, and set against HSE06's band edges", "program": "VASP 6.6.1, with our DFT code for the band edges and the permittivity, and pydefect 0.10.1 for the correction", "known_error": "Where two crystals' limits differed by 0.75 eV or more, the one with the lower value had reached the higher measured carrier density in 26 of 26 p-type pairs, mostly against three oxides, and 36 of 47 n-type ones, and in wide gaps the limits can be too hopeful by 0.7 eV or more."}, "notes": ["A limit is the Fermi level at which the first of these native defects costs nothing, and says nothing of whether a dopant dissolves or is shallow."], "caution": "Some of these results are doubtful; see the notes after them.", "structure": {"cell": {"a": 13.21, "b": 3.564, "c": 8.495, "beta": 105.65}, "sites": [["Hf", "4i", 0.3342, 0, 0.6719], ["Ti", "2a", 0, 0, 0], ["S", "4i", 0.0262, 0, 0.2949], ["S", "4i", 0.306, 0, 0.3623], ["S", "4i", 0.3689, 0, 0.9778]], "relaxed_in": "r²SCAN+rVV10", "starting_structure": "a calculated one from the Alexandria database"}, "values": {"host_band_gap_eV": 1.31, "p_type_limit_above_valence_band_eV": null, "n_type_limit_below_conduction_band_eV": -0.45, "growth_for_these_limits": "the best for each doping", "are_only_lower_bounds": true}, "ground_state": {"method": "r²SCAN+rVV10", "program": "our DFT code", "energy_above_hull_meV_per_atom": 14, "magnetic_order": "none"}, "notes_on_the_results": {"notes": ["The limits are from vacancies of Hf, Ti and S; interstitial Hf, Ti and S; the antisites S on Hf, S on Ti, Hf on S and Ti on S. Net charges are in brackets, with any spin. With its electrons paired, each is taken at its usual charges, or, if it has none, at growing charges of both signs, up to one that is too great for it, and beyond 4 only as far as its ions' full charges lead. Unpaired electrons are tried where one of those states has a level for them. A listed state needn't be the defect's stable one anywhere in the gap, and at a high charge may include carriers that the host traps beside it. The supercell has 54 atoms, and its images lie 10.7 Å apart. There, at one mean-value k-point, away from Γ, VASP relaxed 116 defect structures with PBEsol, and then, with r²SCAN+rVV10, each defect's best at each charge that it held. A relaxation stops, often at its first step in the second functional, once it is predicted to gain under 4 meV more in the first or 8 meV in the second, and that gain is counted. One that runs out of steps may have up to 50 meV left. The size correction (after Kumagai and Oba) uses a static permittivity of 6 to over 200 by axis.", "Aligned by the mean electrostatic potential, HSE06's valence-band top lies 0.28 eV below r²SCAN+rVV10's, and its conduction-band bottom 0.31 eV above r²SCAN+rVV10's, whose gap is 0.71 eV with the supercell's settings. These values leave out spin–orbit coupling, which hardly changes the ground state's gap. The chemical potentials are bounded by the crystal's competing phases, calculated in our DFT code with r²SCAN+rVV10 at 0 K. Any lower form of its own formula is ignored. These energies put the crystal 14 meV per atom above its competing phases of other formulas, which is within the functional's error, so it is taken as level with them, which narrows the chemical potentials' range or fixes them.", "p-type limit: not settled, since the whole cell rearranged around one form of Hf on S (6+), one form of Hf on S (5+, spin 1/2) and one form of Ti on S (6+), which might pin first. The structures that did settle put it at 0.96 eV or more, counted from the valence-band top into the gap. With the Fermi level at that value, interstitial Hf (4+) costs nothing. This is with chemical potentials, counted from the elements at 0 K, of −5.11 eV for Hf, −4.24 eV for Ti and −0.15 eV for S, in equilibrium with solid HfS₂ from the Materials Project, solid TiS₂ from the Materials Project and solid HfS₃ from the Materials Project.", "In that growth, with the Fermi level at the valence-band top, the formation energies, in the order in which the donors would pin it, are −3.84 eV for interstitial Hf (4+), −3.70 eV for interstitial Ti (4+), −2.28 eV for interstitial Ti (3+, spin 1/2), −4.43 eV for Ti on S (6+), −2.53 eV for Ti on S (5+, spin 1/2), −2.49 eV for Hf on S (6+), −0.85 eV for Hf on S (5+, spin 1/2), −0.38 eV for Ti on S (4+), 0.49 eV for the S vacancy (2+), 1.50 eV for Hf on S (4+), 2.48 eV for Ti on S (3+, spin 3/2), 1.26 eV for the S vacancy (+, spin 1/2) and 3.97 eV for Ti on S (2+, spin 1). For a lower form of Hf on S (4+) there is only a rough estimate from PBEsol, by which it would pin the Fermi level later. Interstitial Hf (4+) has 6 S at 2.49 to 2.56 Å.", "n-type limit: −0.45 eV, counted from the conduction-band bottom into the gap, and so inside the band. Only with the Fermi level there would the Hf vacancy (4−) cost nothing. This is with chemical potentials, counted from the elements at 0 K, of −3.98 eV for Hf, −3.10 eV for Ti and −0.72 eV for S, in equilibrium with solid HfS₂ from the Materials Project, solid TiS₂ from the Materials Project, solid Ti₇S₁₂ from the Materials Project and solid Ti₁₃S₂₄ from the Materials Project.", "In that growth, with the Fermi level at the conduction-band bottom, the formation energies, in the order in which the acceptors would pin it, are 1.81 eV for the Hf vacancy (4−), 2.24 eV for the Ti vacancy (4−), 2.62 eV for the Ti vacancy (3−, spin 1/2), 3.45 eV for the Hf vacancy (3−, spin 1/2), 2.92 eV for interstitial S (2−), 3.48 eV for the Ti vacancy (2−, spin 1), 3.74 eV for the Hf vacancy (2−, spin 1), 6.60 eV for Ti on S (2−), 4.52 eV for the Ti vacancy (−, spin 3/2) and 4.69 eV for the Hf vacancy (−, spin 3/2). Around the Hf vacancy (4−), its 6 nearest S (at first 2.51 to 2.56 Å away) move about 0.05 Å outwards.", "S on Hf (2+), S on Hf (+), S on Ti (2+) and S on Ti (+) are left out, since each doesn't hold that charge here, and takes electrons from the valence band or from distant atoms. Interstitial Hf (3+), Hf on S (2+), Ti on S (+), the S vacancy (2−), the S vacancy (−), interstitial S (−), S on Hf (2−), S on Hf (−), S on Ti (2−), S on Ti (−), Hf on S (2−), Hf on S (−), Ti on S (4−), Ti on S (−) and Ti on S (3−) are left out, since each doesn't hold that charge here, and gives electrons to the conduction band or to distant atoms. Whether a defect holds a charge was tested only in PBEsol or r²SCAN, so a state that is left out might be held with the Fermi level between r²SCAN's band edge and HSE06's. The n-type limit lies beyond r²SCAN's own band edge, so such a state could pin the Fermi level sooner. Ti on Hf wasn't calculated, being neutral at the ions' usual charges. But such an added ion may take another charge, so a limit may be too hopeful. A hole or an electron in a wide orbital that is made of a band's own states is taken to move with that band's edge from r²SCAN to HSE06. The formation energies above include that change, which is 0.62 eV for Hf on S (4+), 0.31 eV for Ti on S (2+, spin 1), 0.62 eV for Ti on S (4+), 0.31 eV for Ti on S (5+, spin 1/2), 0.62 eV for the Hf vacancy (3−, spin 1/2), 0.62 eV for the Ti vacancy (4−), 0.62 eV for interstitial S (2−) and 1.86 eV for Ti on S (2−).", "A separate study of Ti on Hf found a state at a charge of −1 that isn't counted here. In the same growth it would put the n-type limit at −0.17 eV, so the one that is given may be too hopeful.", "The remaining notes are on the crystal's structure and ground state.", "At its size, the gap in r²SCAN+rVV10 is typically 20 to 40% too narrow, by our tests, and can be under half the real one."]}, "run_times": {"this_property": ["Our DFT code, r²SCAN single point, 2 runs (9 atoms): 7 s (60 k-points) and 16 s (225 k-points) on 4 vCPUs (AMD EPYC).", "Our DFT code, r²SCAN single point with band energies (9 atoms, 120 k-points, bands at 206 k-points): 10 s on 16 vCPUs (AMD EPYC).", "Our DFT code, r²SCAN single point with band energies (9 atoms, 120 k-points, bands at 52 k-points): 15 s on 4 vCPUs (AMD EPYC).", "Our DFT code, HSE06 single point with band energies (9 atoms, 96 k-points, bands at 8 k-points): 60 min on 16 vCPUs (AMD EPYC).", "Our DFT code, r²SCAN single point with band energies (9 atoms, 135 k-points, bands at 4 k-points): 9 s on 4 vCPUs (AMD EPYC).", "Our DFT code, r²SCAN DFPT Γ-point phonons, permittivity and Born charges with their ground state (9 atoms, 225 k-points, further k-points of its own for the field's response): 67 s on 16 vCPUs (AMD EPYC).", "Our DFT code, r²SCAN DFPT Γ-point phonons with their ground state (9 atoms, 960 k-points): 1.7 min on 16 vCPUs (AMD EPYC).", "pydefect, finite-size charge corrections, 146 runs: 2 to 5 s each on 4 vCPUs, summing to 6.7 min.", "Its runs, timed or not, include those on the perfect crystal, and any on an element, but not those behind its hull of competing phases."]}}